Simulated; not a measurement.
{"property": "binding energies and charge levels of a defect pair", "host": "zinc-blende InP", "formula": "InP", "space_group": "F-43m", "defect": "Be on a site of In next to an interstitial H", "symbol": "Be_In–H_i", "method": "The defects' values and the gaps are calculated by DFT, and not measured. The main ones are the hybrid HSE06's, with r²SCAN's beside them where those were obtained. The program is the DFT code, a plane-wave PAW code, at 420 eV, with one mean-value k-point in each supercell. In every functional the cell is held at r²SCAN's lattice, and the host's sites and the distances between them are r²SCAN's. At each charge r²SCAN relaxed many starts in the small cell (sites, bonds made or broken, spins and random moves), and the best of those in the main cell. HSE06 then relaxed the best few at the charges that might be stable, with further starts where a carrier might settle on one atom. In the main cell the lowest states' energies add r²SCAN's change from that k-point to a 2×2×2 mesh. Charged cells have Kumagai and Oba's correction (Phys. Rev. B 89, 195205), by our own code, with the static permittivity. Band edges are the perfect crystal's in the same functional, a hybrid's from a coarse mesh plus r²SCAN's change to a fine one, and they aren't shifted to the measured gap. As a check of the size, r²SCAN's lowest structures were relaxed again in the large cell. There is no spin–orbit coupling, dispersion term or vibrational energy. Each run's spin is collinear and fixed. Open shells with no net spin were tried only on dangling bonds in a covalent crystal, or where some moments had turned over by themselves. Holes on separate anions were mostly tried only with parallel spins, so their net spin is undecided.", "known_error": "Against 60 measured levels of pairs, most of them in Si and none a deep one in an oxide, this method's HSE06 missed by 0.09 eV on average and by at most 0.42, so close levels or spins may be in the wrong order, and 14 of the 60 came out metastable or at or beyond a band's edge. Against 18 measured binding energies HSE06 missed by 0.21 eV on average and by at most 0.74, nearly always binding too strongly. Other functionals' values weren't checked against measurements. Levels in wide-gap oxides and nitrides are probably less sure, since they move with the share of exact exchange. The large cell moved about 95% of r²SCAN's levels and bindings by 0.09 eV or less, though it tends to move a layered host's further. Searching 61 defects again, with three times the random moves, found a lower state in HSE06 for 5 of them, by 0.2 to 0.5 eV, and at 7 of 183 stable charges.", "definitions": "The two parts are nearest neighbours of their kinds of site, and an interstitial lies beside its partner or on an atom beside it. A binding energy is the separate parts' energy less the pair's, so it's positive where they attract. At a fixed charge the parts share it in the cheapest way that their counted states allow, which may leave a hole (h⁺) or an electron (e⁻) to the crystal. At a given Fermi level each has its own stable charge, and electrons come and go at that level. A neutral defect is the lowest of its neutral state and its charged ones with their carriers given to the crystal, at the band's edge or self-trapped. Each charge has the lowest sites, shape and spin that were found for it, so a level may join states on unlike sites. Levels are thermodynamic. Stable charges, structures and unlabelled values are HSE06's. A level at or just beyond an edge is of a localised state, and may lie inside the real gap, above all where HSE06's is too narrow. Another functional's values are for the same charges, from its own valence band, and may lie outside its own gap. They're left out where no such state was obtained in it, or its lowest isn't counted. A state isn't counted if a carrier has over 30% of its weight spread on the far half of the atoms, so shallow, hydrogen-like levels are missing, and such a donor or acceptor shows as charged across the gap. Nor is one in which the host breaks down at an extreme charge, by joining its anions with more holes than the parts bring or by further atoms leaving their sites, though most that have a milder charge's shape do count, as do most pairs with v_O at +2. Such states weren't searched in full. A state's energy is its cell's less the perfect cell's, with its electrons exchanged at the valence band's top and no reservoir for its atoms. Its nearest atoms are in Å from its middle. An atom's moment is the spin in its share of the cell, which can be a neighbour's dangling bond's. A small v is a vacancy.", "notes_with_values_in_HSE06_unless_they_name_another_method": [], "band_gap_eV": {"HSE06": 1.35, "r2SCAN": 1.03}, "binding_energies": {"at_fixed_charge": [{"reaction": "Be_In(-1) + H_i(+1) → Be_In–H_i(0)", "binding_eV": {"HSE06": 0.87, "r2SCAN": 0.85, "r2SCAN_in_the_large_cell": 0.83}}], "by_fermi_level_in_HSE06": [{"fermi_level": "the valence band's top", "reaction": "Be_In(-1) + H_i(+1) → Be_In–H_i(0)", "binding_eV": {"HSE06": 0.87}}, {"fermi_level": "mid-gap", "reaction": "Be_In(-1) + H_i(+1) → Be_In–H_i(0)", "binding_eV": {"HSE06": 0.87}}, {"fermi_level": "the conduction band's bottom", "reaction": "Be_In(-1) + H_i(-1) → Be_In–H_i(0) + 2 e⁻", "binding_eV": {"HSE06": 0.82}}], "between_neutral_defects_in_HSE06": {"binding_eV": {"HSE06": 2.23}, "with_their_carriers_in_the_crystal": ["Be_In(-1)", "H_i(+1)"]}}, "stable_charges_in_HSE06": [0], "charge_transition_levels": [], "parts_alone": {"Be_In": {"stable_charges_in_HSE06": [-1], "charge_transition_levels": []}, "H_i": {"stable_charges_in_HSE06": [1, -1], "charge_transition_levels": [{"transition": "(+1/-1)", "above_valence_band_eV": {"HSE06": 1.33, "r2SCAN": 1.03, "r2SCAN_in_the_large_cell": 1.03}, "below_conduction_band_in_HSE06_eV": 0.03}], "levels_of_metastable_charges_between": [{"transition": "(0/-1)", "above_valence_band_eV": {"HSE06": 1.02, "r2SCAN": 0.75, "r2SCAN_in_the_large_cell": 0.75}, "below_conduction_band_in_HSE06_eV": 0.33}]}}, "states": [{"method": "HSE06, with r²SCAN's change to the finer mesh in its energy", "charge": 0, "stable_for_fermi_levels_eV": [0.0, 1.35], "net_spin_μB": 0, "structure": "One Be lies 0.65 Å from a 4-fold site of In, with 1 H at 2.08 Å and 3 P at 2.17 Å. One H lies between the sites, with 1 P at 1.42 Å. Those two atoms are 2.08 Å apart.", "energy_eV": {"HSE06": 5493.566}, "of_which_Kumagai_Oba_correction_eV": 0, "nearest_atoms": ["Be 0.60 0.60 -0.60", "H -0.60 -0.60 0.60", "P -1.42 -1.42 1.42", "P 1.59 -1.06 -1.59", "P 1.59 1.59 1.06", "P -1.06 1.59 -1.59", "In -2.79 0.26 2.79", "In -2.79 -2.79 -0.26", "In 0.26 -2.79 2.79"], "next_state_found": {"method": "HSE06", "higher_by_eV": {"HSE06": 0.42}, "net_spin_μB": 0, "structure": "One H lies between the sites, with 1 P at 1.43 Å. One Be lies on a 4-fold site of In, with 4 P at 2.23 to 2.26 Å. Those two atoms are 2.93 Å apart. Of the host's other atoms, these have drawn apart: P–In from 2.56 to 3.59 Å."}}], "search": {"charges_tried": [-2, -1, 0, 1, 2], "r2SCAN_relaxations_in_the_small_cell": 234, "r2SCAN_relaxations_in_the_main_cell": 17, "HSE06_relaxations": 3}, "host_crystal": {"lattice": "relaxed in r²SCAN", "primitive_cell_Å": ["2.9536 -2.9536 0.0000", "-2.9536 0.0000 -2.9536", "2.9536 2.9536 0.0000"], "atoms_Å": ["In 0.0000 0.0000 0.0000", "P 1.4768 -1.4768 -1.4768"], "static_permittivity_in_r2SCAN_xx_yy_zz": [12.7, 12.7, 12.7], "supercells": {"small": {"atoms": 64, "nearest_image_Å": 11.8}, "main": {"atoms": 216, "nearest_image_Å": 17.7, "matrix": [[-3, -6, -3], [-3, 0, 3], [-3, 0, -3]], "k_point": [0.23, -0.23, -0.25]}, "large": {"atoms": 512, "nearest_image_Å": 23.6}}}, "run_times": ["search of many r²SCAN relaxations, four at a time, in the small cell, 9 runs (64 to 65 atoms): 765 to 1,499 s each on 16 vCPUs (AMD EPYC, Intel Xeon).", "r²SCAN relaxation, in the main cell, 18 runs: 4 to 17 s each on one H100.", "HSE06 band edges, in the primitive cell (2 atoms): 10 s on 32 vCPUs (AMD EPYC).", "r²SCAN band edges, in the primitive cell, 2 runs (2 atoms): 5 to 24 s each on 32 vCPUs (AMD EPYC).", "HSE06 relaxation, in the main cell, 4 runs: 12 to 15 s each on one H100.", "r²SCAN single point, in the main cell on 2×2×2 k-points, 6 runs: 8 to 16 s each on one H100.", "r²SCAN single point, in the main cell: 4 s on one H100.", "r²SCAN relaxation, in the large cell, 2 runs: 12 to 16 s each on one H100."]}